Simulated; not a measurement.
{"formula": "Ag14AuBi", "space_group": "Amm2", "property": "plasma frequency and Fermi velocity", "method": {"name": "r²SCAN", "program": "The DFT code and BoltzTraP2 26.3.1", "known_error": "In our tests on 28 metals, its plasma frequencies missed the measured ones by 13% in the median and were mostly too high, most of all in the magnets Fe and FeSn, at 1.7 and 2.6 times the measured."}, "notes": ["BoltzTraP2 interpolated the bands from 6118 irreducible k-points. The sums over the Fermi surface are at 300 K, without spin–orbit coupling. The plasma frequency is Drude's, unscreened. All electrons are taken to have one mean free path λ, which isn't calculated. Correlations that make electrons heavier are left out."], "structure": {"cell": {"a": 9.609, "b": 5.902, "c": 10.217}, "sites": [["Ag", "2a", 0, 0, 0], ["Ag", "2a", 0, 0, 0.5018], ["Ag", "4c", 0.24, 0, 0.164], ["Ag", "4c", 0.2502, 0, 0.6672], ["Ag", "4d", 0, 0.2477, 0.7497], ["Ag", "4e", 0.5, 0.2485, 0.08], ["Ag", "8f", 0.2407, 0.2459, 0.9188], ["Au", "2b", 0.5, 0, 0.8312], ["Bi", "2b", 0.5, 0, 0.3298]], "relaxed_in": "r²SCAN", "starting_structure": "a calculated one from the Alexandria database"}, "values": {"plasma_frequency_eV": 5.44, "rms_fermi_velocity_1e5_m_per_s": 8.32, "resistivity_times_mean_free_path_1e-16_ohm_m2": 15.0, "lowest_plasma_frequency_eV": 5.37, "highest_plasma_frequency_eV": 5.55, "resistivity_times_mean_free_path_along_best_axis_1e-16_ohm_m2": 14.3, "resistivity_times_mean_free_path_along_worst_axis_1e-16_ohm_m2": 15.5}, "ground_state": {"method": "r²SCAN", "program": "dft", "energy_above_hull_meV_per_atom": 45, "magnetic_order": "none"}, "notes_on_the_results": {"notes": ["The plasma frequency is 5.55 eV along b, 5.39 along a and 5.37 along c, with a root mean square of 5.44. On their own k-mesh, these sums have 0.30 states per eV and atom at the Fermi level.", "The resistivity times λ is 14.3 × 10⁻¹⁶ Ω m² along b, 15.3 along c and 15.5 along a, with a harmonic mean of 15.0."]}, "run_times": {"this_property": ["r²SCAN single point with band energies, 27 runs (16 atoms, 180 k-points): from 24 s (bands at 55 k-points) to 3.6 min (bands at 510 k-points) on 16 vCPUs, summing to 59 min.", "BoltzTraP2, band interpolation and Boltzmann transport, 5 runs (16 atoms, 5 bands): from 6 s (55 irreducible k-points) to 43 s (2,288 irreducible k-points) on 4 vCPUs (AMD EPYC), summing to 82 s.", "BoltzTraP2, band interpolation and Boltzmann transport (16 atoms, 5 bands, 6,118 irreducible k-points): 1.9 min on 32 vCPUs (Intel Xeon).", "Together these used 17 vCPU-hours."]}}